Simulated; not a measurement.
{"material": "La₄Rh₃ on CdTe(001)", "family": "metallic compounds on III–V and II–VI semiconductors", "design": {"semiconductor": "CdTe", "face": "(001)", "contact": "La4Rh3"}, "name": "La₄Rh₃ on CdTe(001)", "semiconductor": "CdTe", "semiconductor_face": "(001)", "contact": "La4Rh3", "contact_structure": "relaxed from COD 1541074", "contact_space_group": "I-43d", "spin": "none, so any magnetic order is left out", "terminating_element": null, "segregated_element": null, "method": "Periodic cells of alternating semiconductor and contact, each with two interfaces and its own orientation of the contact, which takes the strain. The learned potential PET-MAD chose each cell's endings and arrangement. Our DFT code then relaxed all but the semiconductor's middle in r²SCAN (PAW, 480 eV). A barrier joins r²SCAN's Fermi level to the bulk's HSE06 band edges through the electrostatic potential in that middle, with spin–orbit coupling in the valence edge. It and the interface energy are means of the cell's two interfaces. The interface energy is against the bulk semiconductor and the strained contact, whose strain energy is the learned potential's, at the chemical potentials given, which are in the middle of any range that is left free, and against the pure element for any added atoms. That with no reservoir has each cell at the potentials that favour it least, of those that the two crystals allow. A relaxation has settled once its forces are under 0.12 eV/Å and the next step promises under 0.03 eV, or once they are under 0.35 eV/Å and two steps have gained under 0.03 eV.", "check_against_measurements": {"summary": "This method failed its comparison with measurements on such contacts. Against 47 published barriers of cleanly laid contacts on III–V crystals, nearly all pure metals and two on an antimony-covered face, it was 0.30 eV off (root mean square), and 0.19 eV too low on average. The difference between two contacts on one crystal was 0.22 eV off, which is worse than the 0.17 eV of predicting none, though the difference between two semiconductors under one metal did beat that. These compounds, the ordered alloys and interface energies are unchecked. So these values are this method's, and aren't known to be a real contact's.", "properties": {}}, "notes": ["every interface is clean and at 0 K; the search lets the outer 3 to 4 Å of each crystal mix, which for a reactive metal can take up most or all of the contact, as that may be only 11 Å thick", "the search is short and can miss the lowest arrangement, and the barriers have no image lowering or band bending", "the k-mesh is shifted to leave out the zone's centre, so states at a band's very edge aren't sampled; a negative barrier means that the Fermi level lies in the band, and its size is rough", "VASP supplied the band edges' small steps from the k-mesh to the true extrema, and the spin–orbit shift", "the comparison with measurements above has no II–VI crystal; in a separate one, electron barriers on ZnS, ZnTe and CdTe were nearly 0.4 eV too low"], "caution": "Some of these results are doubtful; see the notes after them.", "electron_barrier_eV": -0.29, "hole_barrier_eV": 1.53, "hse06_band_gap_eV": 1.24, "interface_energy_J_per_m2": -1.05, "interface_energy_with_no_reservoir_J_per_m2": -0.5, "values_are": "means over the cells", "cells_without_a_result": 0, "barrier_standard_error_eV": 0.16, "barrier_standard_error_is": "from the difference between a cell's two interfaces", "chemical_potentials_against_the_elements_eV": {"Cd": -0.57, "Te": -0.57, "La": -0.65, "Rh": -0.87}, "cells": [{"contact_face": "(100)", "contact_strains_percent": [3.2, 3.2], "area_angstrom2": 86.1, "formula": "Cd28La27Rh16Te32", "electron_barrier_eV": -0.29, "hole_barrier_eV": 1.53, "interface_energy_J_per_m2": -1.05, "rough_electron_barriers_at_the_semiconductors_upper_and_lower_faces_from_the_field_in_its_middle_eV": [-0.13, -0.45], "k_mesh": [4, 4, 1], "largest_force_eV_per_angstrom": 0.067, "relaxation_settled": true, "thickest_mixed_layer_angstrom": 5.0, "contact_atoms": 43, "contact_atoms_over_3.6_angstrom_from_the_semiconductors": 16, "structure_from_the_learned_potential": {"lattice_angstrom": [[9.278, 0.0, 0.0], [0.0, 9.278, 0.0], [0.008, -3.698, 37.684]], "species": ["La", "La", "Rh", "Rh", "La", "Rh", "La", "La", "La", "Te", "Te", "Cd", "Te", "Te", "Rh", "La", "Cd", "La", "La", "Cd", "Cd", "Te", "Te", "Te", "Te", "Cd", "Cd", "Cd", "Cd", "Te", "Te", "Te", "Te", "Cd", "Cd", "Cd", "Cd", "Te", "Te", "Te", "Te", "Cd", "Cd", "Cd", "Cd", "Te", "Te", "Te", "Te", "Cd", "Cd", "Cd", "Cd", "Te", "Te", "Te", "Te", "Cd", "Cd", "Cd", "Cd", "Te", "Te", "Te", "Te", "La", "Cd", "Cd", "Cd", "La", "Cd", "Te", "Rh", "Rh", "Te", "La", "La", "La", "Te", "La", "Te", "La", "Rh", "La", "Rh", "Rh", "La", "La", "Rh", "La", "La", "Rh", "Rh", "La", "La", "Rh", "La", "La", "Rh", "Rh", "La", "La", "Rh"], "cartesian_positions_angstrom": [[1.657, 4.564, -16.409], [2.332, 10.42, -15.804], [4.347, 4.26, -15.518], [8.914, 9.498, -15.425], [7.22, 3.83, -15.052], [6.528, 6.302, -14.74], [6.265, 9.234, -14.547], [0.399, 7.174, -13.865], [4.102, 5.5, -13.057], [0.951, 3.494, -13.444], [3.35, 8.701, -13.355], [9.079, 0.835, -12.639], [6.912, 6.867, -12.015], [6.314, 2.379, -12.011], [1.897, 5.101, -11.575], [3.044, 1.97, -11.348], [1.497, 7.837, -10.89], [8.88, 4.667, -10.532], [7.206, 9.269, -9.783], [3.635, 4.885, -9.597], [3.252, -0.248, -9.121], [9.256, 2.161, -8.427], [4.694, 2.285, -8.303], [9.222, 7.056, -8.266], [4.905, 6.969, -8.097], [7.096, 2.353, -6.54], [7.165, 6.941, -6.399], [2.295, 2.297, -6.569], [2.337, 6.972, -6.559], [6.959, 4.639, -4.92], [6.959, 9.278, -4.92], [2.32, 4.639, -4.92], [2.32, 9.278, -4.92], [0.0, 0.0, -3.28], [0.0, 4.639, -3.28], [4.639, 0.0, -3.28], [4.639, 4.639, -3.28], [0.0, 2.32, -1.64], [0.0, 6.959, -1.64], [4.639, 2.32, -1.64], [4.639, 6.959, -1.64], [2.32, 6.959, 0.0], [2.32, 2.32, 0.0], [6.959, 6.959, 0.0], [6.959, 2.32, 0.0], [2.32, 9.278, 1.64], [2.32, 4.639, 1.64], [6.959, 9.278, 1.64], [6.959, 4.639, 1.64], [4.639, 4.639, 3.28], [4.639, 0.0, 3.28], [9.278, 4.639, 3.28], [9.278, 0.0, 3.28], [4.639, 6.959, 4.92], [4.639, 2.32, 4.92], [9.278, 6.959, 4.92], [9.278, 2.32, 4.92], [6.92, 2.419, 6.553], [6.98, 6.926, 6.57], [2.358, 2.216, 6.468], [2.292, 6.981, 6.541], [7.379, 0.066, 8.094], [1.887, 4.511, 8.113], [2.658, -0.007, 8.26], [6.632, 4.702, 8.451], [0.353, 1.953, 9.644], [3.85, 5.44, 9.908], [0.722, 7.815, 10.216], [8.922, 5.146, 10.294], [6.535, 7.582, 10.645], [3.294, 8.96, 11.245], [7.299, 1.27, 11.871], [0.088, 3.104, 12.144], [4.467, 6.769, 12.109], [2.776, 2.522, 12.094], [5.926, 4.096, 12.432], [1.753, 5.658, 12.761], [0.701, 0.183, 13.298], [7.981, 6.776, 13.466], [5.734, 9.061, 14.268], [4.355, 5.917, 14.74], [8.633, 3.56, 14.874], [5.877, 3.405, 15.11], [3.154, 2.808, 15.454], [1.843, 5.331, 15.807], [0.473, 0.772, 15.714], [8.748, 7.374, 16.515], [2.864, 8.299, 16.647], [5.765, 8.233, 16.976], [6.745, 1.423, 17.388], [5.851, 5.148, 17.595], [3.936, 1.603, 17.938], [8.762, 4.728, 17.59], [2.093, 5.246, 18.617], [1.022, 1.883, 18.196], [1.636, 8.136, 19.143], [4.76, 8.617, 19.712], [8.213, 6.913, 19.934], [8.364, 0.435, 19.853], [5.09, 5.717, 20.208], [4.251, 3.185, 20.706], [7.899, 3.279, 20.469], [1.247, 3.869, 20.94]]}, "structure_relaxed_in_r2scan": {"lattice_angstrom": [[9.278, 0.0, 0.0], [0.0, 9.278, 0.0], [-0.054, -3.582, 37.965]], "species": ["La", "La", "Rh", "Rh", "La", "Rh", "La", "La", "La", "Te", "Te", "Cd", "Te", "Te", "Rh", "La", "Cd", "La", "La", "Cd", "Cd", "Te", "Te", "Te", "Te", "Cd", "Cd", "Cd", "Cd", "Te", "Te", "Te", "Te", "Cd", "Cd", "Cd", "Cd", "Te", "Te", "Te", "Te", "Cd", "Cd", "Cd", "Cd", "Te", "Te", "Te", "Te", "Cd", "Cd", "Cd", "Cd", "Te", "Te", "Te", "Te", "Cd", "Cd", "Cd", "Cd", "Te", "Te", "Te", "Te", "La", "Cd", "Cd", "Cd", "La", "Cd", "Te", "Rh", "Rh", "Te", "La", "La", "La", "Te", "La", "Te", "La", "Rh", "La", "Rh", "Rh", "La", "La", "Rh", "La", "La", "Rh", "Rh", "La", "La", "Rh", "La", "La", "Rh", "Rh", "La", "La", "Rh"], "cartesian_positions_angstrom": [[1.623, 4.585, -16.484], [2.328, 10.468, -16.016], [4.287, 4.292, -15.643], [8.943, 9.515, -15.595], [7.18, 3.917, -15.082], [6.534, 6.348, -14.753], [6.277, 9.274, -14.721], [0.328, 7.193, -13.967], [4.159, 5.496, -13.098], [0.942, 3.626, -13.529], [3.321, 8.703, -13.506], [9.113, 0.968, -12.919], [6.926, 6.929, -12.016], [6.237, 2.489, -12.05], [1.936, 5.07, -11.598], [2.995, 1.977, -11.475], [1.631, 7.751, -10.984], [8.915, 4.747, -10.556], [7.682, 9.376, -10.106], [3.501, 4.845, -9.521], [3.348, -0.258, -9.208], [9.323, 2.298, -8.356], [4.654, 2.282, -8.294], [9.225, 7.068, -8.234], [4.776, 6.885, -8.021], [7.047, 2.338, -6.598], [7.11, 6.95, -6.436], [2.349, 2.31, -6.578], [2.302, 6.961, -6.554], [6.959, 4.639, -4.92], [6.959, 9.278, -4.92], [2.32, 4.639, -4.92], [2.32, 9.278, -4.92], [0.0, 0.0, -3.28], [0.0, 4.639, -3.28], [4.639, 0.0, -3.28], [4.639, 4.639, -3.28], [0.0, 2.32, -1.64], [0.0, 6.959, -1.64], [4.639, 2.32, -1.64], [4.639, 6.959, -1.64], [2.32, 6.959, 0.0], [2.32, 2.32, 0.0], [6.959, 6.959, 0.0], [6.959, 2.32, 0.0], [2.32, 9.278, 1.64], [2.32, 4.639, 1.64], [6.959, 9.278, 1.64], [6.959, 4.639, 1.64], [4.639, 4.639, 3.28], [4.639, 0.0, 3.28], [9.278, 4.639, 3.28], [9.278, 0.0, 3.28], [4.639, 6.959, 4.92], [4.639, 2.32, 4.92], [9.278, 6.959, 4.92], [9.278, 2.32, 4.92], [6.915, 2.384, 6.604], [6.97, 6.927, 6.578], [2.356, 2.262, 6.502], [2.288, 6.977, 6.578], [7.427, 0.015, 8.113], [1.864, 4.54, 8.137], [2.795, 0.005, 8.152], [6.579, 4.702, 8.378], [0.444, 1.828, 9.722], [3.923, 5.355, 9.891], [0.519, 7.784, 10.22], [8.871, 5.081, 10.286], [6.446, 7.589, 10.714], [3.054, 8.841, 11.126], [7.288, 1.236, 11.922], [0.054, 3.053, 12.142], [4.431, 6.808, 12.07], [2.728, 2.48, 12.233], [5.949, 4.044, 12.546], [1.82, 5.632, 12.689], [0.692, 0.115, 13.378], [7.986, 6.72, 13.453], [5.786, 9.058, 14.414], [4.356, 5.927, 14.711], [8.811, 3.539, 14.813], [5.969, 3.534, 15.103], [3.298, 2.777, 15.578], [1.864, 5.322, 15.835], [0.464, 0.708, 15.782], [8.696, 7.269, 16.553], [2.895, 8.144, 16.748], [5.795, 8.444, 17.123], [6.962, 1.563, 17.427], [5.689, 5.212, 17.68], [4.074, 1.734, 17.965], [8.487, 4.611, 17.601], [1.859, 5.158, 18.669], [1.215, 1.724, 18.278], [1.618, 8.092, 19.218], [4.78, 8.847, 19.839], [8.104, 7.052, 20.08], [8.428, 0.507, 19.976], [4.965, 5.872, 20.393], [4.239, 3.38, 20.946], [7.925, 3.364, 20.49], [1.238, 3.934, 21.124]]}}], "notes_on_the_results": {"notes": ["in cell 1 the two interfaces together are rich in the semiconductor's anions, as the search could choose among a face's endings and add atoms; a real contact with fewer to draw on could have another barrier", "at electron barriers under 0.12 eV the Fermi level is inside r²SCAN's own conduction band, whose electrons may hold the barrier up", "in its cell the two crystals have mixed, so the interface isn't abrupt: the barrier there is that of the mixed layer found, and not of the contact's own crystal and face, and the interface energy includes the heat of that reaction, as far as this thin cell and short search let it go", "the search could add or remove atoms at the chemical potentials given, as if from a reservoir, and the interface energy includes what that gained; had the two crystals been their only source, with pure elements left over, the same cells would give −0.50 J/m², or less if those elements reacted in turn", "the calculated gap is 0.2 to 0.4 eV narrower than the measured one"]}, "run_times": ["structure search with the learned potential PET-MAD (103 atoms): 543 s on 16 vCPUs (AMD EPYC).", "r²SCAN relaxation in our DFT code (103 atoms): 322 s on 16 vCPUs (AMD EPYC).", "r²SCAN single point in our DFT code (103 atoms): 1,879 s on 16 vCPUs (AMD EPYC)."]}